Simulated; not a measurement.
{"formula": "NiHfON", "space_group": "P2_1/m", "property": "altermagnetism and spin splitting", "method": {"name": "r²SCAN", "program": "dft", "known_error": "Its classing of a given order agreed with a second analysis for all 137 antiferromagnets in our tests, so it is as sure as the calculated order and structure."}, "notes": ["The values leave out spin–orbit coupling."], "caution": "The crystal's structure or ground state is in some doubt; see the notes after the results.", "structure": {"cell": {"a": 3.13, "b": 3.428, "c": 7.808, "beta": 90.44}, "sites": [["Ni", "2e", 0.2473, 0.25, 0.0634], ["Hf", "2e", 0.7545, 0.25, 0.6668], ["O", "2e", 0.2504, 0.25, 0.4885], ["N", "2e", 0.7482, 0.25, 0.2065]], "relaxed_in": "r²SCAN", "starting_structure": "a calculated one from the Open Quantum Materials Database"}, "values": {"is_altermagnet": false, "largest_spin_moment_within_a_sphere_μB": 0.3}, "ground_state": {"method": "r²SCAN", "program": "dft", "energy_above_hull_meV_per_atom": 504, "magnetic_order": "antiferromagnetic"}, "notes_on_the_results": {"notes": ["In the calculated order, spins are parallel out to 2.51 Å, and opposed in all of the Ni–Ni pairs at 2.54 Å and in all at 3.13 Å. The real crystal's pattern can be another.", "It isn't an altermagnet, since a translation takes one spin's atoms to the other's, which makes the two spins' bands the same at every k-point. None of the orders that were searched is one.", "The remaining notes are on the crystal's structure and ground state.", "The crystal's structure is within 0.1 Å of space group Pmmn.", "The crystal's relaxation began in space group P4/nmm with 8 atoms in the primitive cell, and didn't keep that symmetry.", "DFT often gives a metal weak moments that the real one lacks, so this one's may not be real.", "Against the structure on which the magnetic orders were first compared, the lowest one's relaxation strains the crystal by up to 4.8% and shifts atoms by up to 0.50 Å."]}}